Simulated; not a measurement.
{"material": "amorphous Ta₂O₅", "defect": "Cu in place of Ta", "method": "These results are calculated by density functional theory, in the hybrid HSE06 unless a key names another functional. The film is modelled by 6 periodic cells, with no surface, which were chosen from 8 for a low energy and a wide gap. First the learned potential PET-MAD-S 1.6 quenched them from the melt at about 70 K/ps, with springs to keep hot anions from pairing. r²SCAN then aged each by keeping whichever of over 100 local disturbances lowered it, and r²SCAN+rVV10 relaxed it to zero stress. Plain r²SCAN then relaxed its atoms once more. Each site is a random Ta atom of a cell. The film only relaxes about the defect, and isn't melted or annealed with it, so an impurity that was there during growth may be bonded otherwise. Our plane-wave PAW DFT code relaxed each charge at fixed volume and spin, first in r²SCAN (500 eV) from distorted starts and from the neighbouring charges' structures, and then in HSE06 (450 eV) from the best of those, at Γ. Spin–orbit coupling and zero-point motion are left out. Charged cells have Kumagai and Oba's correction, and vertical levels that of Gake et al., both in our own code, with the film's dielectric constants from perturbation theory in r²SCAN, at Γ in one to three of its cells. A carrier that is trapped away from the defect gets a point charge of its own, even in a neutral cell. Where such a neutral has one pair and no spin, the defect's point charge is shifted by the dipole of the ions' moves. With a distant carrier the correction is rough, and can be off by more than the error stated below.", "known_error": "In our tests, mostly on vacancies, H and main-group guests in oxides and nitrides, a site's thermodynamic level in HSE06 moved by 0.05 eV in VASP at the same structures (root mean square), by 0.2 in a cell four times as large, and by 0.2 with 60% more starts, which moved a mean of six sites by 0.1. Most hardly moved, and a few by 1 eV or more. Those starts moved HSE06's vertical levels by 0.4 eV, and formation energies in both HSE06 and r²SCAN by 0.2, apart from two sites in Si₃N₄. Where we compared them, HSE06's gaps of such cells lay from about 1.5 eV under measured ones (SiO₂ and AlN) to about 1 over (Nb₂O₅), so whether a level near an edge is in a real film's gap isn't settled.", "check_against_measurements": "In HSE06, eleven vertical levels in amorphous oxides were 0.9 eV from measured absorption, photoemission and detrapping energies (root mean square), which misses our bar of 0.6, though an absorption also has the attraction that these leave out. The error in a change was 1.2 eV, against 2.1 for predicting none. HSE06's thermodynamic levels in two silicate glasses failed against redox potentials in melts: under 80% of pairs were in order, and changes were worse than predicting none. A melt compensates each charge and these cells don't, and the errors follow the defect's charge, by about 1 eV for each unit.", "definitions": "A level is the Fermi level at which two relaxed charges are equal in energy, whatever barrier lies between them. A vertical level keeps the atoms of its first charge, and has no attraction between electron and hole. Each method's edges are its own highest filled and lowest empty levels of the same cell with nothing added. They can be tail states, and they and the film's own traps can lie on the miscoordinated atoms that a fast quench leaves. U is the level at which a charge gains an electron less that at which it loses one. It is given only at sites where every carrier is on or beside the defect, and the spin on the Cu changes in both steps with no bond between anions made or broken, so its mean needn't be the difference of the mean levels. A carrier counts as spread if under about half of it lies in a sphere of 15 atoms' volume. So small a cell can't hold a shallow, hydrogen-like state. A state with no unpaired electron is spin-restricted. Some vertical levels' final states were also tried with two unpaired electrons, of parallel or opposed spins, and the lowest that is on or beside the defect counts. Each method has its own state of each charge, which is the lowest that it found before any correction, except that one with a spread carrier has to be 0.7 eV lower to count, and one with a carrier trapped elsewhere 0.5 eV. Charges that weren't tried can be lower, as the film itself can trap further carriers. A bond is any contact within 0.45 Å of the covalent radii's sum that no third atom bridges at over 80°. But two cations, or two anions, that have two N or O neighbours in common count as bonded only if they share a filled orbital near the gap. Formation energies have the Fermi level at the method's own valence edge, and exchange atoms with fcc Cu and bcc Ta. They leave out what the glass itself gained, where undoing the defect shows a gain. If the Cu held all the change, its formal valence would be the charge plus 5. An atom's spin or share is that in its Voronoi cell. Where a state lists contacts between the film's cations, two that have an N or O neighbour in common appear only if they share a filled orbital near the gap. A real bond can be missing from that list.", "charges_tried": ["0", "−1", "−2", "−3", "−4"], "site": "6 of 6", "place_angstrom": [5.1, 10.8, 1.44], "bonds_of_the_Ta_that_was_there_in_r2scan": "O at 1.84, O at 1.86, O at 1.96, O at 1.96, O at 2.05, O at 2.68 Å", "the_host_cells_atoms_by_number_of_bonds_in_r2scan": {"O": {"2": 54, "3": 21}, "Ta": {"4": 1, "5": 9, "6": 18, "7": 2}}, "structure_before_relaxing_made_from_the_r2scan_host": {"lattice_angstrom": [[11.771, -0.259, -0.158], [-0.258, 11.714, 0.072], [-0.147, 0.063, 10.835]], "positions_angstrom": {"O1": [6.88, 5.65, 2.78], "O2": [3.8, 0.93, 8.19], "O3": [10.75, 1.14, 3.87], "O4": [6.19, 8.53, 7.12], "O5": [8.62, 11.17, 3.33], "O6": [0.07, 5.25, 7.31], "O7": [11.25, 5.93, 4.68], "O8": [5.7, 2.17, 9.89], "O9": [7.59, 6.25, 7.73], "O10": [4.79, 5.9, 7.98], "O11": [0.36, 3.97, 9.86], "O12": [8.88, 4.71, 0.42], "O13": [8.34, 9.63, 6.53], "O14": [4.68, 4.22, 3.54], "O15": [10.03, 8.7, 3.91], "O16": [6.92, 3.32, 1.42], "O17": [3.72, 3.0, 0.75], "O18": [0.02, 7.33, 10.18], "O19": [7.99, 8.76, 2.0], "O20": [2.47, 4.02, 6.28], "O21": [2.38, 10.32, 9.46], "O22": [5.54, 10.63, 3.24], "O23": [1.29, 1.76, 7.26], "O24": [2.24, 11.01, 6.67], "O25": [1.93, 5.25, 3.95], "O26": [4.18, 1.75, 5.39], "O27": [5.2, 10.63, 8.81], "O28": [0.22, 9.36, 5.98], "O29": [8.71, 3.28, 3.51], "O30": [5.91, 9.42, 0.52], "O31": [2.63, 3.12, 8.89], "O32": [11.24, 0.87, 9.79], "O33": [4.19, 6.58, 5.5], "O34": [7.0, 7.18, 4.82], "O35": [10.67, 11.43, 1.7], "O36": [6.95, 1.12, 4.34], "O37": [3.32, 9.97, 1.47], "O38": [2.08, 2.46, 3.25], "O39": [4.24, 0.28, 0.14], "O40": [1.94, 1.11, 10.06], "O41": [7.75, 3.27, 7.35], "O42": [1.88, 0.48, 1.67], "O43": [-0.07, 3.37, 5.35], "O44": [5.27, 11.01, 6.23], "O45": [9.28, 1.61, 5.73], "O46": [8.77, 1.92, 9.84], "O47": [9.37, 9.86, 0.3], "O48": [9.12, 7.62, 10.1], "O49": [10.74, 8.2, 1.55], "O50": [4.25, 6.86, 3.08], "O51": [7.81, 0.35, 7.66], "O52": [9.7, 5.87, 2.59], "O53": [6.9, 6.97, 10.6], "O54": [10.74, 9.3, 8.57], "O55": [1.86, 6.74, 6.01], "O56": [1.03, 7.52, 3.08], "O57": [8.87, 1.57, 1.63], "O58": [0.51, 10.06, 0.28], "O59": [6.21, 4.84, 5.71], "O60": [0.43, 10.75, 3.52], "O61": [9.99, 5.4, 8.98], "O62": [2.64, 8.86, 4.65], "O63": [4.86, 3.24, 7.58], "O64": [4.79, 1.31, 2.74], "O65": [1.16, 0.84, 4.98], "O66": [9.68, 7.58, 6.49], "O67": [11.65, 2.16, 1.5], "O68": [6.76, 0.35, 0.83], "O69": [10.55, 11.29, 6.5], "O70": [6.91, 4.48, 9.39], "O71": [3.49, 8.67, 7.61], "O72": [2.02, 6.32, 8.67], "O73": [3.15, 11.3, 4.21], "O74": [10.78, 2.15, 7.67], "O75": [7.52, 9.66, 9.23], "Ta76": [7.51, 8.73, 10.9], "Ta77": [8.28, 4.61, 2.24], "Ta78": [7.33, 2.0, 0.21], "Ta79": [5.55, 5.86, 4.2], "Ta80": [9.51, 9.79, 2.37], "Ta81": [8.82, 1.89, 7.7], "Ta82": [6.67, 10.31, 7.66], "Ta83": [0.74, 2.27, 9.05], "Ta84": [7.74, 7.66, 6.42], "Ta85": [3.79, 2.84, 2.63], "Ta86": [1.61, 10.39, 4.97], "Ta87": [8.26, 5.8, 9.72], "Ta88": [5.14, 0.19, 4.53], "Ta89": [2.67, 7.04, 4.08], "Ta90": [10.46, 1.18, 0.57], "Ta91": [0.7, 1.01, 3.05], "Ta92": [11.39, 1.3, 5.82], "Ta93": [3.27, 2.45, 6.86], "Ta94": [0.82, 4.99, 5.5], "Ta95": [3.26, 6.86, 7.36], "Ta96": [0.15, 5.69, 9.08], "Ta97": [8.71, 1.35, 3.82], "Ta98": [3.45, 10.6, 8.03], "Ta99": [10.39, 9.36, 6.75], "Ta100": [3.81, 2.0, 9.96], "Ta101": [10.8, 8.6, 10.43], "Ta102": [10.94, 7.14, 3.25], "Ta103": [6.14, 4.61, 7.6], "Ta104": [2.13, 10.98, 0.42], "Cu105": [5.1, 10.8, 1.44]}}, "gap_in_hse06_ev": 4.88, "gap_in_r2scan_ev": 3.79, "levels": [{"charges": "0/−1", "above_valence_edge_in_hse06_ev": null, "below_conduction_edge_in_hse06_ev": null, "notes_on_hse06": ["Here there is no value, as at charge 0 two holes may do better in the bond that they make in the cell with nothing added, which the search didn't settle."]}, {"charges": "−1/−2", "above_valence_edge_in_hse06_ev": 2.46, "below_conduction_edge_in_hse06_ev": 2.42, "above_valence_edge_in_r2scan_ev": 0.99}, {"charges": "−2/−3", "above_valence_edge_in_hse06_ev": 2.02, "below_conduction_edge_in_hse06_ev": 2.86, "above_valence_edge_in_r2scan_ev": 1.69}, {"charges": "−3/−4", "above_valence_edge_in_hse06_ev": 3.55, "below_conduction_edge_in_hse06_ev": 1.32, "above_valence_edge_in_r2scan_ev": 2.71}, {"charges": "−1/−3", "above_valence_edge_in_hse06_ev": 2.24, "below_conduction_edge_in_hse06_ev": 2.64, "above_valence_edge_in_r2scan_ev": 1.34}], "vertical_levels": [{"from_charge": "−1", "to_charge": "0", "above_valence_edge_in_hse06_ev": 0.15, "below_conduction_edge_in_hse06_ev": 4.73}, {"from_charge": "−1", "to_charge": "−2", "above_valence_edge_in_hse06_ev": 4.59, "below_conduction_edge_in_hse06_ev": 0.29}, {"from_charge": "−2", "to_charge": "−1", "above_valence_edge_in_hse06_ev": 0.26, "below_conduction_edge_in_hse06_ev": 4.62}, {"from_charge": "−2", "to_charge": "−3", "above_valence_edge_in_hse06_ev": 3.42, "below_conduction_edge_in_hse06_ev": 1.46}, {"from_charge": "−3", "to_charge": "−2", "above_valence_edge_in_hse06_ev": 0.8, "below_conduction_edge_in_hse06_ev": 4.08}, {"from_charge": "−3", "to_charge": "−4", "above_valence_edge_in_hse06_ev": 5.21, "below_conduction_edge_in_hse06_ev": -0.33, "notes_on_hse06": ["Here it lies within the conduction band."]}, {"from_charge": "−4", "to_charge": "−3", "above_valence_edge_in_hse06_ev": 2.4, "below_conduction_edge_in_hse06_ev": 2.47}], "u_by_charge_in_hse06_ev": {"−3": 1.54}, "states_in_hse06": [{"charge": "0", "unpaired_electrons": 2, "carriers": "some trapped elsewhere in the film", "lowest_of_the_charges_tried_at_fermi_levels": "unknown, as one charge has no reliable energy", "bonds_of_the_added_Cu": "O at 1.80, O at 1.84, O at 1.87 Å", "new_bonds_between_anions": ["O30–O53 at 1.30 Å"], "atoms_with_most_spin": [{"atom": "Cu105", "spin": 0.78}, {"atom": "O53", "spin": 0.51, "from_the_added_atom_angstrom": 3.6, "bonds": "O at 1.30, Ta at 2.11 Å"}, {"atom": "O30", "spin": 0.5, "from_the_added_atom_angstrom": 3.0, "bonds": "O at 1.30, Ta at 2.11 Å"}], "trapped_pairs": [{"what": "two holes, in a new bond", "mainly_on": [{"atom": "O30", "from_the_added_atom_angstrom": 3.0, "bonds": "O at 1.30, Ta at 2.11 Å"}, {"atom": "O53", "from_the_added_atom_angstrom": 3.6, "bonds": "O at 1.30, Ta at 2.11 Å"}]}], "other_minima": [{"uncorrected_energy_over_this_in_hse06_ev": 0.94, "unpaired_electrons": 0, "carriers": "on or beside the defect"}], "unpaired_electrons_tried_in_either_method": [0, 2, 4], "starts": {"HSE06": 3, "r²SCAN": 37}, "largest_force_ev_per_angstrom": 0.028, "relaxed_positions_of_atoms_that_moved_over_0.15_angstrom": {"O1": [7.17, 5.33, 3.21], "O2": [3.52, 0.81, 7.64], "O3": [10.92, 1.07, 3.71], "O4": [6.27, 8.92, 6.66], "O5": [8.77, 10.92, 3.52], "O6": [-0.25, 5.59, 7.29], "O8": [5.1, 1.7, 11.24], "O9": [7.51, 6.6, 7.8], "O11": [0.35, 4.07, 9.73], "O12": [8.34, 5.72, 0.62], "O13": [8.54, 9.75, 6.37], "O14": [4.75, 4.48, 3.59], "O15": [9.93, 8.26, 3.78], "O16": [7.4, 3.25, 1.22], "O17": [3.24, 3.16, 1.48], "O18": [-0.21, 7.28, 10.22], "O19": [7.96, 8.91, 1.68], "O20": [2.11, 4.31, 7.05], "O21": [2.53, 9.48, 9.7], "O22": [5.39, 10.46, 2.97], "O23": [1.05, 1.87, 7.33], "O24": [1.96, 10.51, 7.07], "O25": [2.18, 4.98, 4.25], "O26": [3.45, 2.65, 5.45], "O27": [5.19, 10.87, 8.1], "O28": [0.1, 9.54, 5.59], "O29": [9.09, 3.08, 3.18], "O30": [5.61, 8.93, -0.13], "O31": [2.3, 2.44, 9.51], "O32": [10.09, 1.96, 9.83], "O35": [10.9, 10.96, 2.0], "O36": [7.05, 1.09, 2.92], "O37": [3.29, 9.29, 1.58], "O38": [1.7, 2.34, 3.37], "O39": [3.61, -0.07, -0.77], "O40": [0.14, 0.62, 9.89], "O41": [7.66, 3.39, 7.53], "O42": [2.38, 0.52, 1.28], "O44": [6.32, 11.68, 5.57], "O45": [9.24, 1.45, 5.37], "O46": [7.55, 1.89, 9.86], "O47": [9.56, 10.27, 0.07], "O48": [8.87, 7.97, 10.01], "O50": [4.38, 7.04, 3.2], "O51": [8.18, 0.48, 7.66], "O52": [10.19, 5.44, 2.3], "O53": [6.2, 7.94, 10.51], "O54": [10.95, 9.25, 8.51], "O56": [1.2, 7.21, 2.94], "O57": [9.11, 1.07, 1.35], "O58": [0.55, 9.91, 0.34], "O59": [6.18, 4.9, 5.94], "O60": [1.42, 10.76, 3.26], "O61": [9.84, 5.27, 9.17], "O63": [4.71, 3.27, 7.99], "O64": [4.52, 1.66, 3.28], "O65": [1.03, 0.5, 5.05], "O67": [11.86, 1.51, 1.26], "O68": [7.2, -0.5, 0.34], "O69": [10.6, 11.35, 6.68], "O70": [6.82, 4.9, 9.51], "O71": [3.67, 8.67, 7.65], "O72": [1.91, 6.49, 8.72], "O73": [3.59, 11.31, 4.96], "O74": [10.52, 2.2, 7.5], "O75": [7.52, 9.89, 8.85], "Ta76": [7.47, 9.62, 10.66], "Ta77": [8.4, 4.54, 2.15], "Ta78": [7.1, 1.41, 0.75], "Ta79": [5.7, 5.87, 4.43], "Ta80": [9.51, 9.57, 2.47], "Ta81": [8.67, 2.08, 8.33], "Ta82": [6.79, 10.67, 7.17], "Ta83": [0.21, 2.26, 9.02], "Ta84": [7.82, 7.84, 6.39], "Ta85": [3.4, 3.15, 3.5], "Ta86": [1.83, 10.46, 5.15], "Ta87": [8.32, 6.11, 9.64], "Ta88": [5.43, 0.14, 4.01], "Ta90": [10.65, 0.48, 0.36], "Ta91": [0.82, 0.73, 2.98], "Ta92": [11.23, 1.27, 5.72], "Ta93": [3.06, 2.55, 7.25], "Ta94": [0.82, 4.97, 5.75], "Ta97": [8.91, 1.22, 3.56], "Ta98": [3.31, 10.64, 8.36], "Ta100": [3.22, 1.85, 11.07], "Ta102": [11.07, 6.84, 3.05], "Ta103": [6.03, 4.58, 7.85], "Ta104": [2.37, 10.35, 0.48], "Cu105": [4.67, 8.83, 2.71]}}, {"charge": "−1", "unpaired_electrons": 1, "carriers": "on or beside the defect", "lowest_of_the_charges_tried_at_fermi_levels": "unknown, as one charge has no reliable energy", "correction_included_in_hse06_ev": 0.1, "bonds_of_the_added_Cu": "O at 1.83, O at 1.90, O at 1.93, O at 2.32 Å", "new_bonds_between_anions": ["O30–O53 at 1.43 Å"], "atoms_with_most_spin": [{"atom": "Cu105", "spin": 0.74}], "other_minima": [{"uncorrected_energy_over_this_in_hse06_ev": 1.11, "unpaired_electrons": 1}, {"uncorrected_energy_over_this_in_hse06_ev": 1.82, "unpaired_electrons": 1}], "unpaired_electrons_tried_in_either_method": [1, 3], "starts": {"HSE06": 5, "r²SCAN": 46}, "largest_force_ev_per_angstrom": 0.022, "relaxed_positions_of_atoms_that_moved_over_0.15_angstrom": {"O1": [7.09, 5.39, 3.06], "O2": [3.48, 0.79, 7.6], "O3": [10.9, 1.12, 3.68], "O4": [6.29, 9.01, 6.5], "O5": [8.81, 10.93, 3.56], "O6": [-0.23, 5.57, 7.24], "O8": [5.09, 1.67, 11.19], "O9": [7.5, 6.74, 7.76], "O11": [0.3, 4.08, 9.7], "O12": [8.42, 5.61, 0.52], "O13": [8.58, 9.81, 6.35], "O14": [4.82, 4.35, 3.67], "O15": [9.89, 8.28, 3.75], "O16": [7.37, 3.2, 1.2], "O17": [3.29, 3.19, 1.44], "O18": [-0.18, 7.28, 10.22], "O19": [7.82, 9.04, 1.76], "O20": [2.15, 4.31, 6.99], "O21": [2.59, 9.48, 9.72], "O22": [5.54, 10.21, 3.36], "O23": [1.04, 1.89, 7.32], "O24": [1.93, 10.47, 7.07], "O25": [2.21, 5.03, 4.2], "O26": [3.44, 2.59, 5.4], "O27": [5.18, 10.89, 8.08], "O28": [0.06, 9.59, 5.56], "O29": [9.02, 3.09, 3.19], "O30": [5.72, 8.76, -0.06], "O31": [2.27, 2.46, 9.49], "O32": [10.08, 1.97, 9.82], "O34": [7.16, 7.16, 4.79], "O35": [10.9, 10.97, 2.0], "O36": [7.04, 1.01, 2.9], "O37": [3.65, 9.59, 1.55], "O38": [1.72, 2.36, 3.32], "O39": [3.58, -0.04, -0.83], "O40": [0.12, 0.61, 9.87], "O41": [7.61, 3.34, 7.48], "O42": [2.37, 0.57, 1.23], "O44": [6.31, 11.85, 5.63], "O45": [9.23, 1.45, 5.36], "O46": [7.55, 1.85, 9.84], "O47": [9.57, 10.25, 0.11], "O48": [8.94, 8.01, 10.01], "O49": [10.62, 8.16, 1.44], "O50": [4.37, 6.92, 3.17], "O51": [8.24, 0.46, 7.65], "O52": [10.14, 5.45, 2.32], "O53": [6.53, 7.78, 10.58], "O54": [10.99, 9.28, 8.53], "O56": [1.18, 7.24, 2.91], "O57": [9.09, 1.04, 1.34], "O58": [0.65, 9.84, 0.43], "O59": [6.14, 4.94, 5.91], "O60": [1.47, 10.81, 3.23], "O61": [9.81, 5.4, 9.04], "O63": [4.69, 3.22, 7.96], "O64": [4.5, 1.53, 3.19], "O65": [1.0, 0.53, 5.02], "O66": [9.76, 7.72, 6.52], "O67": [11.83, 1.52, 1.24], "O68": [7.15, -0.56, 0.31], "O69": [10.62, 11.4, 6.7], "O70": [6.83, 4.92, 9.4], "O71": [3.69, 8.67, 7.63], "O72": [1.88, 6.5, 8.67], "O73": [3.58, 11.32, 5.03], "O74": [10.51, 2.24, 7.49], "O75": [7.5, 9.89, 8.79], "Ta76": [7.5, 9.49, 10.57], "Ta77": [8.34, 4.52, 2.09], "Ta78": [7.09, 1.32, 0.72], "Ta79": [5.67, 5.93, 4.35], "Ta80": [9.47, 9.59, 2.46], "Ta81": [8.66, 2.08, 8.31], "Ta82": [6.78, 10.7, 7.14], "Ta83": [0.19, 2.26, 9.01], "Ta84": [7.85, 7.89, 6.33], "Ta85": [3.48, 3.06, 3.46], "Ta86": [1.84, 10.46, 5.12], "Ta87": [8.27, 6.18, 9.57], "Ta88": [5.45, 0.06, 4.06], "Ta90": [10.64, 0.47, 0.35], "Ta91": [0.82, 0.76, 2.97], "Ta92": [11.22, 1.31, 5.69], "Ta93": [3.04, 2.52, 7.2], "Ta94": [0.87, 4.99, 5.69], "Ta97": [8.89, 1.23, 3.54], "Ta98": [3.3, 10.61, 8.33], "Ta99": [10.53, 9.49, 6.71], "Ta100": [3.23, 1.88, 11.02], "Ta102": [11.05, 6.85, 3.05], "Ta103": [5.98, 4.54, 7.76], "Ta104": [2.46, 10.39, 0.48], "Cu105": [5.52, 9.27, 1.78]}}, {"charge": "−2", "unpaired_electrons": 0, "carriers": "on or beside the defect", "lowest_of_the_charges_tried_at_fermi_levels": "unknown, as one charge has no reliable energy", "correction_included_in_hse06_ev": 0.32, "bonds_of_the_added_Cu": "O at 1.74, O at 1.80, O at 1.83, O at 1.84 Å", "other_minima": [{"uncorrected_energy_over_this_in_hse06_ev": 0.06, "unpaired_electrons": 2}, {"uncorrected_energy_over_this_in_hse06_ev": 0.89, "unpaired_electrons": 0}, {"uncorrected_energy_over_this_in_hse06_ev": 2.4, "unpaired_electrons": 2, "carriers": "some trapped elsewhere in the film"}], "unpaired_electrons_tried_in_either_method": [0, 2], "starts": {"HSE06": 4, "r²SCAN": 34}, "largest_force_ev_per_angstrom": 0.038, "relaxed_positions_of_atoms_that_moved_over_0.15_angstrom": {"O1": [7.17, 5.37, 3.16], "O2": [3.48, 0.8, 7.67], "O3": [10.91, 1.07, 3.76], "O4": [6.36, 8.79, 6.91], "O5": [8.74, 10.88, 3.53], "O6": [-0.24, 5.48, 7.28], "O7": [11.4, 5.9, 4.65], "O8": [5.07, 1.61, 11.31], "O9": [7.54, 6.39, 7.68], "O10": [4.67, 5.91, 8.11], "O11": [0.22, 4.1, 9.78], "O12": [8.5, 5.45, 0.55], "O13": [8.56, 9.7, 6.44], "O14": [4.84, 4.39, 3.63], "O15": [9.92, 8.28, 3.78], "O16": [7.33, 3.17, 1.28], "O17": [3.27, 3.19, 1.51], "O18": [-0.05, 7.33, 10.34], "O19": [7.96, 8.8, 1.66], "O20": [2.17, 4.33, 7.06], "O21": [2.43, 9.5, 9.72], "O22": [5.29, 10.5, 3.1], "O23": [1.01, 1.9, 7.39], "O24": [1.91, 10.5, 7.12], "O25": [2.25, 4.97, 4.24], "O26": [3.4, 2.63, 5.47], "O27": [5.15, 10.86, 8.08], "O28": [0.09, 9.55, 5.6], "O29": [9.08, 3.02, 3.19], "O30": [5.48, 9.34, -0.2], "O31": [2.25, 2.5, 9.56], "O32": [10.03, 1.94, 9.89], "O35": [10.9, 10.97, 2.09], "O36": [7.03, 1.09, 3.04], "O37": [3.52, 9.52, 1.55], "O38": [1.69, 2.37, 3.36], "O39": [3.54, -0.04, -0.78], "O40": [0.1, 0.63, 9.91], "O41": [7.61, 3.31, 7.58], "O42": [2.36, 0.58, 1.29], "O44": [6.33, 11.57, 5.65], "O45": [9.23, 1.44, 5.4], "O46": [7.5, 1.62, 9.91], "O47": [9.58, 10.24, 0.24], "O48": [9.01, 8.05, 10.01], "O50": [4.37, 6.91, 3.21], "O51": [8.2, 0.49, 7.58], "O52": [10.14, 5.45, 2.41], "O53": [6.71, 7.5, 10.14], "O54": [11.05, 9.25, 8.53], "O56": [1.21, 7.23, 2.98], "O57": [9.05, 0.99, 1.38], "O58": [0.54, 9.98, 0.47], "O59": [6.14, 4.89, 5.9], "O60": [1.48, 10.81, 3.29], "O61": [9.83, 5.64, 9.1], "O63": [4.7, 3.24, 7.97], "O64": [4.49, 1.66, 3.36], "O65": [1.02, 0.53, 5.09], "O67": [11.8, 1.48, 1.29], "O68": [7.02, -0.7, 0.78], "O69": [10.6, 11.35, 6.71], "O70": [6.78, 4.8, 9.5], "O71": [3.62, 8.66, 7.68], "O72": [1.8, 6.53, 8.68], "O73": [3.56, 11.35, 5.13], "O74": [10.47, 2.2, 7.55], "O75": [7.58, 10.14, 9.02], "Ta76": [7.28, 9.26, 10.63], "Ta77": [8.4, 4.49, 2.19], "Ta78": [7.08, 1.35, 0.84], "Ta79": [5.66, 5.93, 4.38], "Ta80": [9.49, 9.55, 2.41], "Ta81": [8.63, 2.02, 8.39], "Ta82": [6.82, 10.6, 7.29], "Ta83": [0.16, 2.29, 9.08], "Ta84": [7.87, 7.75, 6.41], "Ta85": [3.4, 3.19, 3.56], "Ta86": [1.85, 10.46, 5.18], "Ta87": [8.06, 6.21, 9.7], "Ta88": [5.4, 0.16, 4.15], "Ta90": [10.62, 0.4, 0.4], "Ta91": [0.81, 0.75, 3.02], "Ta92": [11.22, 1.28, 5.76], "Ta93": [3.04, 2.54, 7.28], "Ta94": [0.86, 4.97, 5.76], "Ta96": [-0.03, 5.82, 9.07], "Ta97": [8.89, 1.15, 3.61], "Ta98": [3.28, 10.6, 8.38], "Ta99": [10.54, 9.43, 6.74], "Ta100": [3.21, 1.89, 11.1], "Ta102": [11.08, 6.87, 3.1], "Ta103": [6.01, 4.59, 7.79], "Ta104": [2.35, 10.4, 0.48], "Cu105": [5.25, 10.12, 1.34]}}, {"charge": "−3", "unpaired_electrons": 1, "carriers": "on or beside the defect", "lowest_of_the_charges_tried_at_fermi_levels": "unknown, as one charge has no reliable energy", "correction_included_in_hse06_ev": 0.63, "bonds_of_the_added_Cu": "O at 1.85, O at 1.86, O at 1.91, O at 1.98 Å", "atoms_with_most_spin": [{"atom": "Cu105", "spin": 0.71}], "other_minima": [{"uncorrected_energy_over_this_in_hse06_ev": 0.18, "unpaired_electrons": 1}], "unpaired_electrons_tried_in_either_method": [1], "starts": {"HSE06": 2, "r²SCAN": 25}, "largest_force_ev_per_angstrom": 0.027, "relaxed_positions_of_atoms_that_moved_over_0.15_angstrom": {"O1": [7.1, 5.47, 3.0], "O2": [3.49, 0.8, 7.67], "O3": [10.93, 1.11, 3.74], "O4": [6.35, 8.79, 6.83], "O5": [8.76, 10.92, 3.5], "O6": [-0.15, 5.52, 7.26], "O7": [11.44, 5.92, 4.64], "O8": [5.08, 1.7, 11.2], "O9": [7.57, 6.41, 7.68], "O11": [0.27, 4.12, 9.76], "O12": [8.72, 5.19, 0.43], "O13": [8.57, 9.7, 6.45], "O14": [4.86, 4.35, 3.66], "O15": [9.92, 8.35, 3.76], "O16": [7.26, 3.16, 1.35], "O17": [3.28, 3.2, 1.48], "O19": [7.93, 8.89, 1.64], "O20": [2.22, 4.32, 7.01], "O21": [2.43, 9.51, 9.72], "O22": [5.38, 10.36, 3.28], "O23": [1.04, 1.91, 7.37], "O24": [1.93, 10.5, 7.12], "O25": [2.26, 5.01, 4.21], "O26": [3.45, 2.58, 5.43], "O27": [5.16, 10.85, 8.11], "O28": [0.11, 9.55, 5.58], "O29": [9.07, 3.08, 3.23], "O30": [5.44, 9.25, -0.21], "O31": [2.28, 2.51, 9.53], "O32": [10.07, 1.96, 9.86], "O34": [7.18, 7.19, 4.8], "O35": [10.92, 11.0, 2.09], "O36": [7.04, 1.08, 3.09], "O37": [3.37, 9.5, 1.63], "O38": [1.71, 2.4, 3.36], "O39": [3.56, -0.04, -0.77], "O40": [0.14, 0.66, 9.9], "O41": [7.63, 3.24, 7.48], "O42": [2.37, 0.59, 1.29], "O44": [6.33, 11.61, 5.73], "O45": [9.24, 1.43, 5.4], "O46": [7.53, 1.69, 9.89], "O47": [9.66, 10.28, 0.21], "O48": [9.04, 7.97, 9.98], "O51": [8.28, 0.4, 7.66], "O52": [10.05, 5.55, 2.47], "O53": [6.76, 7.28, 10.32], "O54": [11.05, 9.26, 8.51], "O56": [1.2, 7.26, 2.97], "O57": [9.08, 1.05, 1.37], "O58": [0.53, 9.98, 0.45], "O59": [6.2, 4.9, 5.85], "O60": [1.47, 10.83, 3.3], "O61": [9.91, 5.62, 9.0], "O63": [4.74, 3.24, 7.91], "O64": [4.49, 1.56, 3.27], "O65": [1.03, 0.55, 5.08], "O67": [11.83, 1.51, 1.28], "O68": [6.97, -0.58, 0.76], "O69": [10.62, 11.36, 6.68], "O70": [6.86, 4.72, 9.42], "O71": [3.66, 8.66, 7.68], "O72": [1.89, 6.52, 8.67], "O73": [3.57, 11.37, 5.13], "O74": [10.5, 2.21, 7.52], "O75": [7.52, 9.98, 9.03], "Ta76": [7.09, 9.12, 10.63], "Ta77": [8.36, 4.47, 2.15], "Ta78": [7.08, 1.3, 0.79], "Ta79": [5.68, 5.94, 4.33], "Ta80": [9.5, 9.6, 2.36], "Ta81": [8.66, 2.0, 8.35], "Ta82": [6.83, 10.57, 7.32], "Ta83": [0.19, 2.31, 9.06], "Ta84": [7.89, 7.75, 6.39], "Ta85": [3.47, 3.11, 3.5], "Ta86": [1.88, 10.47, 5.17], "Ta87": [8.16, 6.12, 9.68], "Ta88": [5.46, 0.12, 4.17], "Ta90": [10.64, 0.43, 0.38], "Ta91": [0.83, 0.78, 3.01], "Ta92": [11.24, 1.29, 5.74], "Ta93": [3.07, 2.53, 7.23], "Ta94": [0.91, 4.98, 5.72], "Ta96": [0.05, 5.83, 9.05], "Ta97": [8.9, 1.19, 3.59], "Ta98": [3.29, 10.6, 8.39], "Ta99": [10.55, 9.44, 6.72], "Ta100": [3.22, 1.88, 11.06], "Ta102": [11.06, 6.92, 3.12], "Ta103": [6.06, 4.57, 7.73], "Ta104": [2.33, 10.41, 0.49], "Cu105": [5.2, 10.02, 1.46]}}, {"charge": "−4", "unpaired_electrons": 0, "carriers": "on or beside the defect", "lowest_of_the_charges_tried_at_fermi_levels": "unknown, as one charge has no reliable energy", "correction_included_in_hse06_ev": 0.96, "bonds_of_the_added_Cu": "O at 1.87, O at 1.92, O at 1.97 Å", "unpaired_electrons_tried_in_either_method": [0, 2], "starts": {"HSE06": 1, "r²SCAN": 21}, "largest_force_ev_per_angstrom": 0.009, "relaxed_positions_of_atoms_that_moved_over_0.15_angstrom": {"O1": [7.12, 5.48, 3.01], "O2": [3.51, 0.78, 7.67], "O3": [10.97, 1.14, 3.71], "O4": [6.37, 8.79, 6.81], "O5": [8.83, 10.91, 3.5], "O6": [-0.12, 5.51, 7.26], "O7": [11.42, 5.92, 4.64], "O8": [5.14, 1.66, 11.15], "O9": [7.58, 6.42, 7.7], "O11": [0.33, 4.09, 9.76], "O12": [8.72, 5.22, 0.45], "O13": [8.6, 9.69, 6.52], "O14": [4.88, 4.32, 3.66], "O15": [9.93, 8.33, 3.72], "O16": [7.27, 3.18, 1.36], "O17": [3.36, 3.1, 1.45], "O19": [7.94, 8.94, 1.65], "O20": [2.26, 4.3, 6.97], "O21": [2.38, 9.46, 9.66], "O22": [5.47, 10.16, 3.31], "O23": [1.08, 1.92, 7.34], "O24": [1.95, 10.51, 7.09], "O25": [2.25, 5.05, 4.2], "O26": [3.52, 2.53, 5.4], "O27": [5.16, 10.85, 8.07], "O28": [0.14, 9.54, 5.55], "O29": [9.06, 3.07, 3.25], "O30": [5.2, 9.23, -0.16], "O31": [2.32, 2.45, 9.53], "O32": [10.12, 1.95, 9.84], "O34": [7.2, 7.17, 4.83], "O35": [10.95, 11.0, 2.08], "O36": [7.09, 0.99, 3.0], "O37": [2.97, 9.13, 1.66], "O38": [1.79, 2.37, 3.35], "O39": [3.63, -0.11, -0.77], "O40": [0.17, 0.64, 9.85], "O41": [7.68, 3.29, 7.5], "O42": [2.44, 0.49, 1.3], "O44": [6.4, 11.55, 5.68], "O45": [9.28, 1.4, 5.37], "O46": [7.59, 1.84, 9.89], "O47": [9.72, 10.27, 0.17], "O48": [9.2, 7.9, 9.71], "O49": [10.7, 8.12, 1.42], "O50": [4.4, 6.87, 3.14], "O51": [8.27, 0.41, 7.71], "O52": [10.1, 5.5, 2.45], "O53": [6.9, 7.39, 10.46], "O54": [11.17, 9.26, 8.46], "O56": [1.19, 7.24, 2.96], "O57": [9.17, 1.07, 1.36], "O59": [6.22, 4.88, 5.86], "O60": [1.48, 10.81, 3.3], "O63": [4.77, 3.22, 7.9], "O64": [4.58, 1.46, 3.22], "O65": [1.06, 0.54, 5.07], "O66": [9.84, 7.64, 6.49], "O67": [11.93, 1.48, 1.23], "O68": [7.15, -0.53, 0.53], "O69": [10.65, 11.35, 6.66], "O70": [6.81, 4.79, 9.45], "O71": [3.68, 8.65, 7.66], "O72": [1.91, 6.49, 8.66], "O73": [3.64, 11.32, 5.07], "O74": [10.54, 2.2, 7.5], "O75": [7.42, 9.92, 9.07], "Ta76": [6.83, 9.33, 10.76], "Ta77": [8.37, 4.46, 2.15], "Ta78": [7.13, 1.31, 0.77], "Ta79": [5.7, 5.92, 4.34], "Ta80": [9.52, 9.59, 2.32], "Ta81": [8.7, 2.03, 8.35], "Ta82": [6.85, 10.55, 7.34], "Ta83": [0.23, 2.3, 9.04], "Ta84": [7.92, 7.75, 6.41], "Ta85": [3.58, 2.99, 3.44], "Ta86": [1.92, 10.46, 5.15], "Ta87": [8.15, 6.19, 9.72], "Ta88": [5.55, -0.04, 4.1], "Ta90": [10.7, 0.4, 0.36], "Ta91": [0.88, 0.77, 2.99], "Ta93": [3.12, 2.51, 7.19], "Ta94": [0.93, 4.99, 5.7], "Ta96": [0.03, 5.8, 9.07], "Ta97": [8.96, 1.16, 3.56], "Ta98": [3.29, 10.57, 8.39], "Ta99": [10.6, 9.43, 6.71], "Ta100": [3.27, 1.77, 11.03], "Ta102": [11.07, 6.89, 3.1], "Ta103": [6.08, 4.57, 7.75], "Ta104": [2.32, 10.29, 0.48], "Cu105": [4.93, 9.3, 1.74]}}]}